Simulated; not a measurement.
{"formula": "Sr2Au5Ge", "space_group": "I4mm", "property": "relaxed structure and formation energy", "method": {"name": "r²SCAN", "program": "dft", "known_error": "On alloys and other crystals with few anions or none in our tests, it missed measured formation enthalpies by 0.05 eV per atom and volumes by 1.5% on average. Its competing phases and elements may have used any of our builds. Put on one zero, their energies agreed within 0.13 meV per atom in nine of ten, but about one magnetic run in fifty ended in another state."}, "notes": ["A learned potential took the relaxation's first steps, and DFT finished it. No distortion of lower symmetry was looked for, except any that an order of spins or orbitals brings, so the crystal may be unstable against one.", "The values with spin–orbit coupling rest on a further run, with no atom moved. All the others leave it out.", "The hull is built from a list of measured and predicted phases of these elements, in the same method. Most of those were relaxed by a learned potential and then loosely by DFT, which in a few left the potential's cell as it was.", "In our tests the cohesive energies of 22 transition metals missed by 0.4 eV per atom on average, and a compound carries its elements' errors in proportion.", "The states at the Fermi level are averaged over about 0.1 eV.", "A label such as Au1 counts that element's sites, in the structure's order.", "The formation energy is relative to fcc Sr (ferromagnetic in r²SCAN, unlike the real metal; the moments lower that metal by about 8 meV per Sr atom), fcc Au and diamond Ge.", "Our list of phases has no other structure of this formula, so none was compared."], "structure": {"cell": {"a": 6.473, "c": 9.712}, "sites": [["Sr", "4b", 0, 0.5, 0], ["Au", "2a", 0, 0, 0.0831], ["Au", "8c", 0.2352, 0.2352, 0.2551], ["Ge", "2a", 0, 0, 0.8307]], "relaxed_in": "r²SCAN", "before_relaxation": {"source": "a calculated one from the Alexandria database", "space_group": "I4mm", "cell": {"a": 6.518, "c": 9.912}, "sites": [["Sr", "4b", 0, 0.5, 0], ["Au", "2a", 0, 0, 0.0874], ["Au", "8c", 0.2379, 0.2379, 0.2551], ["Ge", "2a", 0, 0, 0.8384]]}}, "values": {"formation_energy_eV_per_atom": -0.545, "energy_above_hull_meV_per_atom": 99, "cohesive_energy_eV_per_atom": 3.62, "band_gap_eV": 0.0, "states_at_fermi_level_per_eV_per_atom": 0.26, "unenhanced_sommerfeld_coefficient_mJ_per_K2_per_mol_of_atoms": 0.61, "density_g_per_cm3": 10.06, "volume_Å3_per_atom": 25.43, "magnetic_order": "none", "formation_energy_with_spin_orbit_eV_per_atom": -0.541, "band_gap_with_spin_orbit_eV": 0.0, "states_at_fermi_level_with_spin_orbit_per_eV_per_atom": 0.29, "dimensions_of_bonding": 3, "is_polar": true, "nearest_neighbours_Å": {"Au–Ge": 2.45, "Sr–Au": 3.3}, "neighbours": {"Sr": "10 Au (4 at 3.30, 2 at 3.34 and 4 at 3.38 Å)", "Au1": "1 Ge at 2.45 Å, 4 Au at 2.73 Å and 4 Sr at 3.34 Å", "Au2": "1 Ge at 2.53 Å, 3 Au (1 at 2.73 and 2 at 3.05 Å) and 4 Sr (2 at 3.30 and 2 at 3.38 Å)", "Ge": "5 Au (1 at 2.45 and 4 at 2.53 Å) [square pyramid]"}, "shortest_distances_of_other_pairs_Å": {"Sr–Ge": 3.63}, "lowest_mixture_of_other_formulas": [{"formula": "SrAu3Ge", "space_group": "P4/nmm", "share_of_atoms": 0.625, "formation_energy_eV_per_atom": -0.554, "structure_is_from": "the Materials Project"}, {"formula": "SrAu2", "space_group": "Imma", "share_of_atoms": 0.375, "formation_energy_eV_per_atom": -0.793, "structure_is_from": "the Materials Project"}], "energy_above_that_mixture_meV_per_atom": 99}, "notes_on_the_results": {"notes": ["No lower state came from starting with parallel spins."]}, "run_times": {"relaxation_and_ground_state": ["The learned potential PET-MAD, first guess at the structure, which DFT may not use (8 atoms): 10 s on 4 vCPUs (AMD EPYC).", "r²SCAN single point, 5 runs (8 atoms): from 14 s (75 k-points, spin-polarised) to 28 s (200 k-points, spin-polarised, light settings) on 4 vCPUs (Intel Xeon), summing to 1.8 min.", "r²SCAN relaxation (8 atoms, 200 k-points, 6 steps): 44 s on 4 vCPUs (Intel Xeon).", "r²SCAN single point with band energies (8 atoms, 6×6×6 k-mesh, bands at 106 k-points): 50 s on 4 vCPUs (Intel Xeon).", "r²SCAN single point with density of states (8 atoms, 5×5×5 k-mesh, 10×10×10 k-mesh for the density of states): 37 s on 4 vCPUs (Intel Xeon).", "r²SCAN+SOC single point with density of states (8 atoms, 5×5×5 k-mesh, 10×10×10 k-mesh for the density of states): 46 s on 16 vCPUs (Intel Xeon).", "Together these used 29 vCPU-minutes."]}}